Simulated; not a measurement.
{"formula": "Y4RhGa", "space_group": "C2/c", "property": "electric field gradients and quadrupole couplings", "method": {"name": "r²SCAN", "program": "dft", "known_error": "These runs use the DFT code's usual PAW data, as the ground state did."}, "notes": ["The gradients are for atoms at rest. Vzz is the tensor's principal value of largest size. A coupling is the size of eQVzz/h, for the isotope's tabulated quadrupole moment Q (Stone, IAEA, INDC(NDS)-0833, 2021). A site's number counts its element's sites in the structure's order.", "The gradients are those of the magnetic state, whose order, uneven filling of the orbitals or slight distortion can give a site a gradient or an asymmetry that the structure's symmetry forbids. Where it makes a site's atoms differ, the largest is given. An NQR line leaves out the hyperfine field of that order, which would split it."], "caution": "Some of these results are doubtful; see the notes after them.", "structure": {"cell": {"a": 8.922, "b": 13.434, "c": 6.183, "beta": 121.34}, "sites": [["Y", "8f", 0.1229, 0.1828, 0.0932], ["Y", "8f", 0.21, 0.4367, 0.3009], ["Rh", "4e", 0, 0.9998, 0.25], ["Ga", "4e", 0, 0.6308, 0.25]], "relaxed_in": "r²SCAN", "starting_structure": "a calculated one from the Alexandria database"}, "values": {"sites": {"Y1": {"Vzz_1e21_V_per_m2": -4.08, "asymmetry": 0.36}, "Y2": {"Vzz_1e21_V_per_m2": 5.98, "asymmetry": 0.7}, "Rh": {"Vzz_1e21_V_per_m2": 13.2, "asymmetry": 0.35}, "Ga": {"Vzz_1e21_V_per_m2": 7.15, "asymmetry": 0.13, "Vzz_axis": "at 55° to its shortest bond (to Y)", "isotope": "69Ga", "quadrupole_coupling_size_MHz": 29.6, "highest_NQR_line_MHz": 14.8}}}, "ground_state": {"method": "r²SCAN", "program": "dft", "energy_above_hull_meV_per_atom": 68, "magnetic_order": "antiferromagnetic"}, "notes_on_the_results": {"notes": ["By Löwdin's projections in the DFT code, Ga's p orbital along the axis of Vzz holds 0.88 electrons, and the two across it 0.96 each on average. These counts move charge from anions to cations, so they compare only between sites with like neighbours, and to about 0.03 electron. In our tests an imbalance of under 0.2 electron followed the gradient poorly.", "At Y1, Y2 and Rh, a coarser mesh of k-points may change the gradient by up to a quarter, or by 0.04 × 10²¹ V/m² where it is small.", "The remaining notes are on the crystal's structure and ground state.", "Only some starts reach its moments, and DFT often gives such a metal moments that the real one lacks, so this one's may not be real."]}, "run_times": {"this_property": ["r²SCAN single point with electric field gradients (24 atoms, 320 k-points, spin-polarised): 7.3 min on 16 vCPUs (Intel Xeon).", "r²SCAN single point with electric field gradients on a coarser k-mesh as a check (24 atoms, 144 k-points, spin-polarised): 5.4 min on 16 vCPUs (Intel Xeon).", "r²SCAN single point, 2 runs (24 atoms, 144 k-points, spin-polarised): 3.5 to 6.4 min each on 16 vCPUs (AMD EPYC).", "Together these used 6.0 vCPU-hours."]}}